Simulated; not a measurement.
{"formula": "Na2Bi2US6", "space_group": "C2/m", "property": "effective masses", "method": {"name": "r²SCAN+rVV10 without spin–orbit coupling or phonons, as the bare bands' conductivity masses, averaged over each edge's carriers at 300 K", "program": "The DFT code and BoltzTraP2 26.3.1"}, "notes": ["A carrier's mass is the harmonic mean over directions.", "The distance to the next band is the least at one k-point, among the states within 0.1 eV of the edge.", "The moments are held in their order, which a real crystal may have lost at 300 K. Another order, even of nearly the same energy, can halve or double a heavy mass.", "Values are capped at 50 mₑ. A heavier mass is only rough, and the interpolation's noise can make it far too light.", "In reality an actinide's 5f bands are much changed by spin–orbit coupling and by correlation, which are left out, so the figures for any edge that is made of them are only a rough guide.", "The remaining notes are on the crystal's structure and ground state.", "A partly filled 5f shell has several states in r²SCAN, and a calculation can end in one that is up to 0.1 eV per atom above the lowest, with another gap and another ranking of the magnetic orders.", "The ground state's moments on uranium are the spins alone, without the orbital moments that spin–orbit coupling brings. The real moments on uranium, and their order, may be quite different, or they may vanish.", "r²SCAN puts the filled 5f levels of uranium too high and the empty ones too low, so the real gap may be much wider than r²SCAN's.", "The ground state's two gaps alone don't show whether spin–orbit coupling has inverted the bands.", "With spin–orbit coupling a gap in r²SCAN+rVV10 is usually too narrow, unless the bands are inverted, so it needn't be nearer the real one than the gap without.", "r²SCAN+rVV10 can choose the wrong magnetic order, or give one to a crystal that really has none."], "caution": "Some of these results are doubtful; see the notes after them.", "structure": {"cell": {"a": 7.041, "b": 12.04, "c": 7.002, "beta": 109.86}, "sites": [["Na", "4g", 0, 0.1714, 0], ["Bi", "4h", 0, 0.3314, 0.5], ["U", "2c", 0, 0, 0.5], ["S", "4i", 0.2347, 0, 0.2688], ["S", "8j", 0.2407, 0.1644, 0.733]], "relaxed_in": "r²SCAN+rVV10", "starting_structure": "a calculated one from the Alexandria database"}, "values": {"electron_mass_mₑ": 15, "electron_masses_by_direction_mₑ": {"at 8° from a": 10, "along b": 14, "at 8° from the normal to the ab plane": 29}, "electron_density_of_states_mass_mₑ": 7.5, "effective_density_of_conduction_states_at_300_K_per_cm3": 5.1e+20, "distance_to_the_next_conduction_band_of_its_spin_eV": 0.0, "hole_mass_mₑ": 10, "hole_masses_by_direction_mₑ": {"at 3° from a": 4.5, "at 3° from the normal to the ab plane": 15, "along b": "over 50"}, "hole_density_of_states_mass_mₑ": 7.0, "effective_density_of_valence_states_at_300_K_per_cm3": 4.6e+20, "distance_to_the_next_valence_band_of_its_spin_eV": 0.01}, "ground_state": {"method": "r²SCAN+rVV10", "program": "dft", "energy_above_hull_meV_per_atom": 24, "magnetic_order": "antiferromagnetic"}, "notes_on_the_results": {"notes": ["Holes: 4.52 mₑ at 3° from a, 15.0 at 3° from the normal to the ab plane and 190 along b, with a harmonic mean of 10.2. Their density-of-states mass, with all bands and valleys, is 6.98 mₑ. At the edge's own wavevector, the next band of its spin lies 0.16 eV lower. Among the states within 0.1 eV of the edge, that vertical distance falls to about 0.01 eV.", "HSE06 puts a band edge in another valley, so the masses may differ from these.", "The gap of these bands, 1.00 eV, is well under HSE06's, 2.56, so their edges may be other states than the real ones, or have other shapes.", "The magnetic cell is twice as large as the crystal's primitive cell. That folds the bands, so the next band can be the same one, brought from another wavevector."], "on_the_method": {"known_error": "We have no test on magnets or on bands as narrow as its electrons' and holes', whose masses depend strongly on the functional, and whose real carriers often hop as small polarons."}}, "run_times": {"this_property": ["r²SCAN+rVV10 single point with band energies, 5 runs (22 atoms, 80 k-points, spin-polarised): from 39 s (bands at 38 k-points) to 3.9 min (bands at 320 k-points) on 16 vCPUs, summing to 7.8 min.", "BoltzTraP2, band interpolation and Boltzmann transport (22 atoms, 10 bands, 155 irreducible k-points): 4 s on 4 vCPUs (AMD EPYC).", "Together these used 2.1 vCPU-hours."]}}